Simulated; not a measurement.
{"formula": "Mg6ScS8", "space_group": "Fm-3m", "property": "electric field gradients and quadrupole couplings", "method": {"name": "r²SCAN", "program": "dft", "known_error": "In our tests on 74 crystals, 83 quadrupole couplings of various elements lay typically 10% from the measured ones, and within 25% four times in five, though small ones can be far off."}, "notes": ["The gradients are for atoms at rest. Vzz is the tensor's principal value of largest size. A coupling is the size of eQVzz/h, for the isotope's tabulated quadrupole moment Q (Stone, IAEA, INDC(NDS)-0833, 2021). A site's number counts its element's sites in the structure's order."], "caution": "Some of these results are doubtful; see the notes after them.", "structure": {"cell": {"a": 10.395}, "sites": [["Mg", "24d", 0, 0.25, 0.25], ["Sc", "4a", 0, 0, 0], ["S", "8c", 0.25, 0.25, 0.25], ["S", "24e", 0.2464, 0, 0]], "relaxed_in": "r²SCAN", "starting_structure": "a calculated one from the Alexandria database"}, "values": {"sites": {"Mg": {"Vzz_1e21_V_per_m2": 0.08, "asymmetry": 0.76, "Vzz_axis": "along ⟨100⟩ (towards a neighbouring S)", "isotope": "25Mg", "quadrupole_coupling_size_MHz": 0.366, "highest_NQR_line_MHz": 0.101}, "Sc": {"Vzz_1e21_V_per_m2": 0.0}, "S1": {"Vzz_1e21_V_per_m2": 0.0}, "S2": {"Vzz_1e21_V_per_m2": -1.03, "asymmetry": 0.0, "isotope": "33S", "quadrupole_coupling_size_MHz": 1.72, "highest_NQR_line_MHz": 0.861}}}, "ground_state": {"method": "r²SCAN", "program": "dft", "energy_above_hull_meV_per_atom": 91, "magnetic_order": "none"}, "notes_on_the_results": {"notes": ["At S2, a coarser mesh of k-points may change the gradient by up to a quarter, or by 0.04 × 10²¹ V/m² where it is small.", "The remaining notes are on the crystal's structure and ground state.", "The ground state's Fermi level lies about 0.2 eV below a gap of about 3.1 eV, with 1 hole between them for every 15 atoms."]}, "run_times": {"this_property": ["r²SCAN single point with electric field gradients, 2 runs (15 atoms): 11 s (7×7×7 k-mesh) and 17 s (9×9×9 k-mesh) on 4 vCPUs (Intel Xeon)."]}}